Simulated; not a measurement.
{"material": "amorphous SiO₂/largely crystalline HfO₂ with an oxide layer of 75% Ti and 25% Ta", "family": "dipole layers between amorphous silica and largely crystalline hafnia", "design": {"dopant": "Ti", "codopant": "Ta", "share": 25}, "added_cations_1e14_per_cm2": {"Ta": 1.81, "Ti": 5.44}, "method": "Learned potentials made this structure. NEP89 quenched the two films, and PET-MAD relaxed them, and then, with every mass set to 25 u, melted the middle of the stack at 5000 K, held it at 3200 K for 4.5 ps, cooled it to 1400 K in 9 ps and then to 100 K, and relaxed it. r²SCAN at 500 eV (PAW, Γ point, dipole correction) then relaxed it for up to 12 steps, towards 0.12 eV/Å. Atoms tagged 0 stayed where the potentials put them, and those tagged 2 moved as one body. The undoped stacks' and crystalline oxides' values were calculated beforehand in the DFT code, with the same PAW files. A threshold shift is the vacuum step of a blank, which is the same stack with a layer of HfO₂, less this stack's.", "check_against_measurements": "This method missed its check: for six elements, differences between mean shifts were 0.32 V off, where 0.25 was allowed and predicting no change gives 0.44. That supports a large change's direction, and not its size. The other quantities are unchecked. Measured with Ti alone, in other stacks: about +0.25 V for 1 nm of its oxide (Maeng et al., Applied Physics Letters 96, 082905, 2010).", "limits": "There is no silicon channel, gate metal or fixed charge, and the layer was put at the interface by hand. The potentials have no explicit long-range electrostatics. PET-MAD's energies favour large dipoles more than r²SCAN's do, so it probably exaggerates differences between layers. The slab's free faces can set its gap. The melt's height is fixed by an assumed volume for each oxide, which the added thickness mostly repeats.", "note": "This is one small glass. Its step scatters from glass to glass by 0.6 to 1.2 V, depending on the layer, so only the mean of many is a prediction. A state's shares are as the DFT code divides it among the atoms, and another division would give other shares.", "zero_of_the_shifts": "The blank only adds HfO₂ to HfO₂, which should shift nothing, yet its vacuum step lies 0.26 ± 0.05 V from that of the stack with no layer, for an unknown cause. So the zero of these shifts is unsure by about that much, and those from the blank were mostly more negative than the measured ones.", "threshold_shift_of_all_cells_V": {"mean": -0.002, "standard_error": 0.066, "cells": 128, "mean_from_the_stack_with_no_layer": 0.263}, "r2SCAN": {"vacuum_step_hafnia_less_silica_eV": -1.857, "slab_gap_eV": 3.323, "highest_filled_state_shares": {"Si": 0.0, "O": 0.89, "Hf": 0.0, "Ti": 0.11, "Ta": 0.0}, "lowest_empty_state_shares": {"Si": 0.0, "O": 0.21, "Hf": 0.03, "Ti": 0.75, "Ta": 0.0}, "threshold_shift_V": 0.313, "largest_force_left_eV_per_angstrom": 0.092, "dopants": {"Ta": {"effective_coordination_number": 4.74, "oxygen_bond_angstrom": 1.931, "share_of_its_oxygens_on_Si": 0.09, "share_of_its_oxygens_on_Hf": 0.55}, "Ti": {"effective_coordination_number": 4.36, "oxygen_bond_angstrom": 1.863, "share_of_its_oxygens_on_Si": 0.05, "share_of_its_oxygens_on_Hf": 0.62}}, "Si_O_Si_bridges": 47, "oxygens_on_one_Si": 2, "O_O_bonds": 0}, "structure_from_the_learned_potentials": {"cell_angstrom": [10.5, 10.5, 29.0], "elements": "Si O Si Si Si O O O O Si O O Si O O O O O Si O O Si O O Si Si O Si O Si O O O O Si O O Si O Si O O O Si Si O Si Si Si O Si O O O Si O O O O O O O O Si O O O O O Si O O Hf O Hf O O O O O O Hf O O O Hf Hf O Hf O O Hf Hf Hf O O Hf O Hf O O Hf Hf Hf O Hf O O O Hf O O Hf Hf Hf O O O O O O Hf O O Hf O O O O O O O O O O Hf O O Hf Hf O O O O O O O O O Ti O O O O Ti Ti O O Ti O Ti O Ta Ti O O O Ta O", "tags": "0000100111000100000111001101100111011011100001101100001110011011110010002212121222122121222221112111211221222211221221211221112222211111121111111111111111111111111111111", "positions_angstrom": [[8.664, 9.329, 6.17], [10.185, 8.838, 6.109], [7.684, 6.596, 6.023], [7.259, 2.282, 8.449], [7.769, 8.804, 11.543], [2.057, 10.131, 6.091], [5.978, 1.662, 7.655], [2.615, 5.623, 11.213], [4.215, 7.621, 11.851], [2.836, 2.373, 9.03], [9.453, 3.037, 5.176], [3.985, 9.291, 7.566], [4.941, 5.082, 6.196], [10.248, 0.076, 9.593], [10.035, 4.465, 7.425], [1.264, 8.725, 8.155], [8.048, 9.364, 7.69], [1.68, 3.224, 8.222], [7.469, 8.053, 8.49], [3.851, 10.326, 12.265], [3.54, 7.341, 9.385], [2.544, 0.469, 11.475], [6.226, 5.941, 5.68], [8.746, 0.332, 5.56], [5.264, 4.417, 9.148], [3.871, 6.484, 10.733], [8.416, 2.32, 7.334], [9.14, 0.843, 10.561], [4.138, 3.276, 9.236], [5.539, 1.998, 6.11], [4.389, 0.881, 5.839], [0.199, 6.064, 12.194], [0.123, 8.11, 10.542], [7.948, 1.479, 9.672], [3.386, 0.126, 6.881], [2.609, 1.781, 10.521], [0.479, 4.926, 9.861], [2.026, 5.938, 6.044], [8.503, 10.223, 11.516], [4.804, 9.138, 11.664], [6.729, 3.716, 9.038], [6.88, 1.986, 5.187], [7.811, 8.13, 5.422], [4.512, 8.522, 8.868], [0.859, 4.606, 8.339], [9.823, 1.921, 11.571], [0.522, 2.26, 12.64], [1.22, 8.806, 6.533], [1.118, 5.045, 11.348], [5.103, 5.463, 10.39], [9.922, 4.499, 5.796], [8.8, 5.603, 5.401], [1.813, 5.718, 7.645], [5.887, 7.891, 8.349], [10.299, 7.616, 12.066], [1.19, 3.634, 12.094], [6.319, 9.026, 12.232], [4.932, 5.23, 7.8], [3.539, 5.602, 5.578], [2.063, 9.758, 10.502], [1.514, 0.954, 12.624], [0.9, 5.006, 5.28], [4.888, 9.516, 10.084], [0.778, 9.294, 9.629], [7.759, 8.159, 10.054], [8.704, 7.783, 12.385], [4.967, 3.49, 5.886], [1.839, 7.519, 5.791], [7.052, 5.721, 16.15], [8.409, 1.913, 5.763], [7.998, 6.759, 7.638], [3.024, 1.074, 8.124], [6.19, 5.228, 22.298], [7.301, 3.478, 22.007], [1.916, 1.688, 18.395], [10.022, 10.476, 21.81], [4.776, 2.036, 16.637], [7.632, 1.729, 23.821], [0.639, 5.111, 19.991], [4.823, 1.726, 23.773], [10.022, 3.471, 21.806], [3.525, 10.475, 23.396], [3.092, 3.543, 18.13], [2.053, 10.475, 22.004], [7.303, 10.48, 22.008], [4.698, 10.435, 16.44], [0.938, 1.725, 22.287], [1.87, 4.606, 16.044], [0.94, 8.726, 22.289], [2.381, 8.726, 23.819], [2.38, 1.728, 23.813], [8.777, 3.476, 23.394], [0.939, 5.224, 22.288], [9.754, 7.052, 19.68], [4.193, 8.592, 16.013], [9.155, 10.194, 14.517], [6.19, 8.73, 22.296], [5.903, 3.683, 18.361], [4.529, 7.067, 19.735], [8.509, 6.536, 18.103], [4.774, 10.478, 21.813], [1.957, 5.302, 18.339], [1.834, 8.743, 18.194], [8.777, 10.478, 23.396], [7.634, 5.227, 23.824], [9.766, 3.449, 19.614], [10.075, 1.726, 23.766], [4.824, 5.227, 23.772], [2.052, 6.976, 22.006], [6.187, 1.729, 22.297], [0.652, 0.002, 18.269], [8.609, 1.603, 19.528], [3.526, 6.975, 23.398], [3.523, 3.476, 23.396], [9.782, 10.372, 19.747], [10.02, 6.974, 21.806], [4.823, 8.725, 23.769], [0.701, 8.701, 20.112], [2.38, 5.225, 23.818], [3.192, 10.499, 17.893], [3.386, 1.682, 19.833], [8.779, 6.976, 23.397], [7.633, 8.732, 23.823], [0.472, 3.336, 17.955], [4.435, 3.511, 19.742], [3.339, 5.303, 19.888], [4.772, 6.976, 21.813], [10.075, 5.224, 23.763], [4.772, 3.476, 21.814], [2.052, 3.477, 22.001], [10.075, 8.721, 23.765], [5.9, 5.262, 20.238], [8.703, 8.767, 19.665], [5.75, 8.735, 20.236], [9.555, 4.369, 15.722], [5.093, 6.887, 16.456], [8.534, 5.137, 20.056], [7.302, 6.979, 22.013], [4.578, 10.382, 19.716], [6.968, 1.876, 18.354], [4.446, 5.068, 15.939], [3.305, 8.728, 19.674], [5.857, 0.014, 18.063], [9.081, 8.99, 16.689], [9.593, 7.097, 15.137], [0.7, 6.995, 18.194], [2.013, 2.051, 16.291], [6.168, 1.887, 12.409], [0.238, 2.55, 14.207], [7.815, 10.157, 15.734], [1.339, 8.919, 16.153], [7.986, 1.096, 16.781], [7.04, 3.109, 14.842], [8.217, 3.668, 17.974], [8.284, 7.286, 16.426], [7.155, 5.231, 18.804], [3.286, 6.88, 17.856], [6.096, 0.258, 14.962], [7.865, 4.073, 16.048], [5.884, 6.725, 18.267], [5.788, 1.99, 13.976], [6.802, 8.291, 15.969], [3.607, 3.365, 15.928], [0.59, 3.341, 15.845], [0.573, 8.463, 13.236], [5.897, 1.697, 20.124], [4.012, 2.81, 14.214], [10.408, 8.785, 15.01], [0.644, 1.847, 20.124]]}, "structure_after_r2SCAN": {"cell_angstrom": [10.5, 10.5, 29.0], "elements": "Si O Si Si Si O O O O Si O O Si O O O O O Si O O Si O O Si Si O Si O Si O O O O Si O O Si O Si O O O Si Si O Si Si Si O Si O O O Si O O O O O O O O Si O O O O O Si O O Hf O Hf O O O O O O Hf O O O Hf Hf O Hf O O Hf Hf Hf O O Hf O Hf O O Hf Hf Hf O Hf O O O Hf O O Hf Hf Hf O O O O O O Hf O O Hf O O O O O O O O O O Hf O O Hf Hf O O O O O O O O O Ti O O O O Ti Ti O O Ti O Ti O Ta Ti O O O Ta O", "tags": "0000100111000100000111001101100111011011100001101100001110011011110010002212121222122121222221112111211221222211221221211221112222211111121111111111111111111111111111111", "positions_angstrom": [[8.664, 9.329, 6.17], [10.185, 8.838, 6.109], [7.684, 6.596, 6.023], [7.259, 2.282, 8.449], [7.768, 8.839, 11.524], [2.057, 10.131, 6.091], [5.978, 1.662, 7.655], [2.619, 5.653, 11.256], [4.274, 7.62, 11.863], [2.835, 2.372, 9.025], [9.453, 3.037, 5.176], [3.985, 9.291, 7.566], [4.941, 5.082, 6.196], [10.23, 0.038, 9.5], [10.035, 4.465, 7.425], [1.264, 8.725, 8.155], [8.048, 9.364, 7.69], [1.68, 3.224, 8.222], [7.469, 8.053, 8.49], [3.805, 10.315, 12.272], [3.542, 7.347, 9.407], [2.505, 0.459, 11.459], [6.226, 5.941, 5.68], [8.746, 0.332, 5.56], [5.264, 4.413, 9.145], [3.885, 6.487, 10.746], [8.416, 2.32, 7.334], [9.145, 0.814, 10.466], [4.133, 3.278, 9.237], [5.539, 1.998, 6.11], [4.389, 0.881, 5.839], [0.174, 6.048, 12.182], [0.095, 8.077, 10.499], [7.897, 1.411, 9.642], [3.386, 0.126, 6.881], [2.609, 1.772, 10.516], [0.502, 4.925, 9.866], [2.026, 5.938, 6.044], [8.573, 10.22, 11.496], [4.804, 9.16, 11.658], [6.734, 3.713, 9.048], [6.88, 1.986, 5.187], [7.811, 8.13, 5.422], [4.512, 8.522, 8.868], [0.859, 4.606, 8.339], [9.86, 1.964, 11.35], [0.458, 2.251, 12.519], [1.22, 8.806, 6.533], [1.127, 5.045, 11.354], [5.099, 5.451, 10.397], [9.922, 4.499, 5.796], [8.8, 5.603, 5.401], [1.813, 5.718, 7.645], [5.887, 7.891, 8.349], [10.246, 7.588, 12.012], [1.202, 3.634, 12.105], [6.327, 9.111, 12.215], [4.932, 5.23, 7.8], [3.539, 5.602, 5.578], [2.026, 9.743, 10.503], [1.449, 0.949, 12.582], [0.9, 5.006, 5.28], [4.864, 9.53, 10.082], [0.761, 9.271, 9.608], [7.742, 8.183, 10.048], [8.65, 7.754, 12.341], [4.967, 3.49, 5.886], [1.839, 7.519, 5.791], [6.585, 5.644, 15.818], [8.409, 1.913, 5.763], [7.998, 6.759, 7.638], [3.024, 1.074, 8.124], [5.56, 5.106, 22.074], [6.672, 3.356, 21.783], [1.358, 1.559, 18.205], [9.394, 10.354, 21.586], [4.406, 1.956, 16.584], [7.003, 1.607, 23.597], [0.044, 4.978, 19.746], [4.194, 1.604, 23.549], [9.392, 3.349, 21.582], [2.896, 10.353, 23.172], [2.569, 3.427, 17.933], [1.424, 10.353, 21.78], [6.674, 10.358, 21.784], [4.124, 10.342, 16.221], [0.309, 1.603, 22.063], [1.425, 4.502, 15.887], [0.31, 8.603, 22.065], [1.752, 8.604, 23.595], [1.751, 1.606, 23.589], [8.148, 3.354, 23.17], [0.31, 5.102, 22.064], [9.187, 6.932, 19.45], [3.794, 8.475, 15.801], [8.726, 10.073, 14.368], [5.561, 8.608, 22.072], [5.374, 3.612, 18.203], [3.98, 6.945, 19.489], [8.001, 6.364, 17.858], [4.144, 10.356, 21.59], [1.438, 5.213, 18.116], [1.277, 8.632, 18.054], [8.148, 10.356, 23.172], [7.005, 5.105, 23.6], [9.193, 3.309, 19.375], [9.446, 1.604, 23.542], [4.195, 5.105, 23.548], [1.423, 6.853, 21.782], [5.558, 1.607, 22.073], [0.101, -0.106, 18.099], [8.004, 1.498, 19.292], [2.897, 6.853, 23.174], [2.894, 3.353, 23.173], [9.162, 10.265, 19.513], [9.391, 6.852, 21.582], [4.194, 8.603, 23.545], [0.095, 8.581, 19.908], [1.751, 5.103, 23.594], [2.658, 10.381, 17.709], [2.793, 1.567, 19.646], [8.15, 6.854, 23.173], [7.004, 8.61, 23.599], [-0.074, 3.164, 17.716], [3.866, 3.397, 19.535], [2.761, 5.191, 19.683], [4.143, 6.854, 21.589], [9.446, 5.102, 23.539], [4.143, 3.354, 21.59], [1.423, 3.355, 21.777], [9.446, 8.599, 23.541], [5.3, 5.182, 20.023], [8.122, 8.634, 19.42], [5.174, 8.609, 20.003], [9.126, 4.267, 15.495], [4.681, 6.762, 16.185], [7.94, 4.991, 19.85], [6.672, 6.857, 21.789], [4.014, 10.259, 19.485], [6.348, 1.752, 18.067], [4.001, 4.921, 15.764], [2.729, 8.61, 19.504], [5.294, -0.156, 17.826], [8.651, 8.841, 16.524], [9.274, 6.984, 14.968], [0.167, 6.884, 17.994], [1.6, 1.923, 16.105], [5.878, 1.823, 12.214], [-0.093, 2.468, 14.014], [7.34, 9.989, 15.552], [0.916, 8.886, 16.021], [7.507, 0.868, 16.66], [6.586, 2.896, 14.755], [7.665, 3.558, 17.698], [7.892, 7.157, 16.187], [6.593, 5.107, 18.602], [2.764, 6.777, 17.655], [5.61, 0.143, 14.806], [7.42, 4.012, 15.817], [5.379, 6.6, 18.022], [5.391, 1.832, 13.764], [6.405, 8.155, 15.699], [3.189, 3.216, 15.801], [0.154, 3.248, 15.667], [0.447, 8.468, 13.19], [5.305, 1.568, 19.868], [3.617, 2.597, 14.107], [10.018, 8.706, 14.859], [0.043, 1.741, 19.912]]}, "run_times": ["melt and quench of 2 cells with the learned potential PET-MAD, 64 runs (169 atoms): 2,321 to 8,262 s each on 4 vCPUs (AMD EPYC, Intel Xeon).", "r²SCAN relaxation, 128 runs (169 atoms): 108 to 1,834 s each on 16 vCPUs (AMD EPYC, Intel Xeon).", "HSE06 single point, 4 runs (169 atoms): 456 to 996 s each on 16 vCPUs (AMD EPYC, Intel Xeon)."]}